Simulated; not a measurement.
{"pair": "Se–Lu", "atomic_numbers": [34, 71], "series": ["Short-range repulsion between Se and another atom", "Short-range repulsion between Lu and another atom"], "about": "The energy of two neutral atoms as they're pushed together, over that of the separate atoms in the same method. It sets how an ion scatters and slows in plasma etching, sputtering and implantation. Each value is that of the lowest electronic state found with the nuclei at rest. A real collision can be too fast to stay in that state, and can eject electrons, and in a solid the neighbours change the last few eV.", "method": "All-electron calculations in PySCF, spin-unrestricted, with scalar relativity (spin-free X2C), Gaussian nuclei, density fitting and no spin–orbit coupling. The basis is Dyall's uncontracted all-electron triple-zeta one, to which we added even-tempered diffuse functions, and d and f functions in its gaps. It has no counterpoise correction. Of the functionals, r²SCAN is the main one, and only ωB97M-V has a term for dispersion.", "search": "At each distance r²SCAN searched the spins and the numbers of filled σ, π, δ and φ orbitals, in the like double-zeta basis, with real orbitals and the symmetry C2v. It moved one electron at a time, tried the neighbouring distances' configurations and orbitals, and tried opposite spins on the two atoms. The other methods ranked up to twelve of its configurations within 2 eV of its lowest, in that basis. Its own lowest few and each of theirs were then run in the triple-zeta basis, where each method gives its lowest. They all start from r²SCAN's orbitals, so they can miss a state that it puts higher or lacks, as where Hartree–Fock would part the two spins further, or slide into another of the same symmetry. No solution's stability was tested, so one may be a saddle point, and too high. For each free atom, up to eight within 2 eV were run in every method. A d-block atom was also run from every high-spin filling of its s and d orbitals, and of their hybrids. Under about 100 eV, Hartree–Fock then made a like search of its own for the pair, and gives the lower of its two results. MP2 and CCSD(T) weren't run on that search's states.", "correlated_methods": "CCSD(T) is unrestricted MP2 in the triple-zeta basis, plus the difference between CCSD(T) and MP2 in the double-zeta one, without its highest empty orbitals. For the pair it's the lowest over the configurations that are lowest in r²SCAN, ωB97M-V or MP2. A run with an amplitude over 0.6 has broken down, and isn't counted, for the pair or for an atom. CCSD(T) also needs the same Hartree–Fock determinant in both bases. So under 100 eV it isn't given where a jump in the difference between their MP2 correlation energies suggests otherwise, as at about 0.2% of points. MP2 and CCSD(T) correlate the outer 29 of the 105 electrons, and are given only at distances where a gap still lies between those and the rest. In MP2 tests of four heavy pairs that freeze shallow shells, that raised the repulsion by up to 4% at 20 to 110 eV, and by up to 16% at a few eV.", "formulas": "ZBL, Kr–C and Molière aren't calculations of this pair. They're the general screened Coulomb formulas that simulators of sputtering and implantation use, with the last two on Firsov's screening length, as in SDTrimSP's manual (Mutzke et al., report IPP 2019-02).", "numerical_checks": "A sample of 89 pairs was searched again, about twice as widely. Atoms with open d shells are the hardest to search, and there is one such atom in 39 of those pairs, and two in 14. Of the sample's 1845 distances, the second search was over 0.05 eV lower at 5 (at worst by 0.08 eV, for Mg–La at 2.2 Å, or 4% of its energy of 2.11 eV), and the first at 4 (at worst by 0.12 eV, for Br–Zr at 2 Å, or 7.1% of its energy of -1.67 eV). At 24 test geometries of 12 pairs, a much finer grid, exact integrals on the same density, and dropping fewer nearly dependent functions each moved r²SCAN's repulsion by at most 0.004 eV, and at most 0.7%.", "lab_check": "This sort of pair hasn't been checked against measurements, which we have only for pairs of noble gases. Pairs of noble gases missed our check against 26 curves of 14 pairs, which were fitted to the scattering of fast beams between 1954 and 1974, and mostly come from one review (Leonas, Sov. Phys. Usp. 15, 266 (1973)). At the middles of those curves, from 0.4 to 78 eV, r²SCAN's closest approach is off by a mean 5.4% (the mark was 5%, the signed mean is +3.7% and the worst 13%), CCSD(T)'s by 5.4% and the ZBL formula's by 9.7%. In its changes between pairs, of a mean 0.61 Å, r²SCAN is off by 21% (the mark was a third), with the right sign in 219 of the 222 over 0.1 Å.", "doubts": ["Some of these results are doubtful; see the notes after them."], "free_atoms_in_r²SCAN": {"Se": {"spin": 2, "highest_filled_level_eV": -5.98}, "Lu": {"spin": 1, "highest_filled_level_eV": -2.62}}, "energies_eV": [{"distance_Å": 0.35, "r²SCAN": 8345.5, "LDA": 8328.9, "PBE0": 8340.4, "ωB97M-V": 8345.3, "Hartree–Fock": 8341.9, "MP2": 8350.6, "CCSD(T)": 8348.7, "ZBL": 9262.7, "Kr–C": 8469.8, "Molière": 9587.5}, {"distance_Å": 0.4, "r²SCAN": 5648.9, "LDA": 5636.3, "PBE0": 5645.7, "ωB97M-V": 5649.9, "Hartree–Fock": 5646.8, "ZBL": 6388.1, "Kr–C": 5796.1, "Molière": 6861.8}, {"distance_Å": 0.45, "r²SCAN": 3964.0, "LDA": 3953.8, "PBE0": 3962.0, "ωB97M-V": 3965.7, "Hartree–Fock": 3963.8, "ZBL": 4530.0, "Kr–C": 4073.0, "Molière": 5016.0}, {"distance_Å": 0.5, "r²SCAN": 2852.9, "LDA": 2844.4, "PBE0": 2851.7, "ωB97M-V": 2855.0, "Hartree–Fock": 2854.5, "ZBL": 3285.7, "Kr–C": 2925.7, "Molière": 3724.2}, {"distance_Å": 0.6, "r²SCAN": 1517.3, "LDA": 1510.9, "PBE0": 1517.1, "ωB97M-V": 1519.4, "Hartree–Fock": 1521.0, "MP2": 1522.1, "CCSD(T)": 1522.7, "ZBL": 1821.8, "Kr–C": 1590.9, "Molière": 2121.9}, {"distance_Å": 0.7, "r²SCAN": 834.6, "LDA": 830.0, "PBE0": 834.9, "ωB97M-V": 836.6, "Hartree–Fock": 837.5, "MP2": 836.8, "CCSD(T)": 837.7, "ZBL": 1064.7, "Kr–C": 912.2, "Molière": 1246.6}, {"distance_Å": 0.8, "r²SCAN": 489.5, "LDA": 485.7, "PBE0": 489.9, "ωB97M-V": 491.3, "Hartree–Fock": 492.9, "MP2": 490.9, "CCSD(T)": 492.0, "ZBL": 647.2, "Kr–C": 543.6, "Molière": 748.3}, {"distance_Å": 0.9, "r²SCAN": 300.8, "LDA": 297.6, "PBE0": 301.4, "ωB97M-V": 302.9, "Hartree–Fock": 304.6, "MP2": 302.5, "CCSD(T)": 303.6, "ZBL": 405.7, "Kr–C": 333.0, "Molière": 456.4}, {"distance_Å": 1.0, "r²SCAN": 188.8, "LDA": 186.1, "PBE0": 189.5, "ωB97M-V": 190.8, "Hartree–Fock": 193.2, "MP2": 190.3, "CCSD(T)": 191.6, "ZBL": 261.1, "Kr–C": 208.3, "Molière": 281.9}, {"distance_Å": 1.1, "r²SCAN": 119.9, "LDA": 117.5, "PBE0": 120.6, "ωB97M-V": 121.7, "Hartree–Fock": 124.5, "MP2": 121.0, "CCSD(T)": 122.4, "ZBL": 171.8, "Kr–C": 132.3, "Molière": 175.9}, {"distance_Å": 1.2, "r²SCAN": 77.1, "LDA": 74.73, "PBE0": 77.73, "ωB97M-V": 78.35, "Hartree–Fock": 81.63, "MP2": 77.77, "CCSD(T)": 78.85, "ZBL": 115.4, "Kr–C": 85.02, "Molière": 110.6}, {"distance_Å": 1.3, "r²SCAN": 49.99, "LDA": 48.01, "PBE0": 50.67, "ωB97M-V": 51.23, "Hartree–Fock": 54.45, "MP2": 50.54, "CCSD(T)": 51.62, "ZBL": 78.93, "Kr–C": 55.14, "Molière": 70.08}, {"distance_Å": 1.4, "r²SCAN": 32.21, "LDA": 30.11, "PBE0": 32.64, "ωB97M-V": 33.07, "Hartree–Fock": 36.46, "MP2": 32.23, "CCSD(T)": 33.41, "ZBL": 54.9, "Kr–C": 36.03, "Molière": 44.66}, {"distance_Å": 1.5, "r²SCAN": 20.07, "LDA": 18.22, "PBE0": 20.51, "ωB97M-V": 20.92, "Hartree–Fock": 24.17, "MP2": 20.2, "CCSD(T)": 21.23, "ZBL": 38.78, "Kr–C": 23.69, "Molière": 28.6}, {"distance_Å": 1.6, "r²SCAN": 11.64, "LDA": 10.03, "PBE0": 12.07, "ωB97M-V": 12.53, "Hartree–Fock": 15.59, "MP2": 11.7, "CCSD(T)": 12.79, "ZBL": 27.77, "Kr–C": 15.65, "Molière": 18.4}, {"distance_Å": 1.8, "r²SCAN": 1.733, "LDA": 0.462, "PBE0": 2.071, "ωB97M-V": 2.546, "Hartree–Fock": 4.891, "MP2": 1.892, "CCSD(T)": 2.649, "ZBL": 14.76, "Kr–C": 6.915, "Molière": 7.703}, {"distance_Å": 2.0, "r²SCAN": -2.815, "LDA": -3.853, "PBE0": -2.562, "ωB97M-V": -2.131, "Hartree–Fock": -0.329, "MP2": -2.615, "CCSD(T)": -2.141, "ZBL": 8.154, "Kr–C": 3.096, "Molière": 3.265}, {"distance_Å": 2.2, "r²SCAN": -4.591, "LDA": -5.475, "PBE0": -4.389, "ωB97M-V": -4.001, "Hartree–Fock": -2.555, "MP2": -4.343, "CCSD(T)": -4.084, "ZBL": 4.643, "Kr–C": 1.401, "Molière": 1.398}], "closest_approach": {"about": "The turning point of a head-on collision with that energy in the centre-of-mass frame, by interpolating each method's energies.", "values": [{"energy_eV": 1, "distance_Å": {"r²SCAN": 1.824, "LDA": 1.783, "PBE0": 1.834, "ωB97M-V": 1.85, "Hartree–Fock": 1.931, "MP2": 1.829, "CCSD(T)": 1.853, "ZBL": 2.784, "Kr–C": 2.286, "Molière": 2.28}, "formulas'_errors_in_%_of_r²SCAN's_distance": {"ZBL": 52.7, "Kr–C": 25.3, "Molière": 25.0}, "of_the_methods_but_Hartree–Fock": {"spread_in_%_of_r²SCAN's_distance": 3.8, "against_ZBL": "all stop the atoms closer together"}}, {"energy_eV": 3, "distance_Å": {"r²SCAN": 1.764, "LDA": 1.729, "PBE0": 1.773, "ωB97M-V": 1.787, "Hartree–Fock": 1.856, "MP2": 1.768, "CCSD(T)": 1.79, "ZBL": 2.361, "Kr–C": 2.008, "Molière": 2.02}, "formulas'_errors_in_%_of_r²SCAN's_distance": {"ZBL": 33.9, "Kr–C": 13.9, "Molière": 14.5}, "of_the_methods_but_Hartree–Fock": {"spread_in_%_of_r²SCAN's_distance": 3.4, "against_ZBL": "all stop the atoms closer together"}}, {"energy_eV": 10, "distance_Å": {"r²SCAN": 1.624, "LDA": 1.6, "PBE0": 1.631, "ωB97M-V": 1.639, "Hartree–Fock": 1.687, "MP2": 1.625, "CCSD(T)": 1.642, "ZBL": 1.93, "Kr–C": 1.709, "Molière": 1.74}, "formulas'_errors_in_%_of_r²SCAN's_distance": {"ZBL": 18.8, "Kr–C": 5.2, "Molière": 7.1}, "of_the_methods_but_Hartree–Fock": {"spread_in_%_of_r²SCAN's_distance": 2.6, "against_ZBL": "all stop the atoms closer together"}}, {"energy_eV": 30, "distance_Å": {"r²SCAN": 1.416, "LDA": 1.401, "PBE0": 1.419, "ωB97M-V": 1.422, "Hartree–Fock": 1.448, "MP2": 1.416, "CCSD(T)": 1.424, "ZBL": 1.576, "Kr–C": 1.443, "Molière": 1.489}, "formulas'_errors_in_%_of_r²SCAN's_distance": {"ZBL": 11.4, "Kr–C": 2.0, "Molière": 5.2}, "of_the_methods_but_Hartree–Fock": {"spread_in_%_of_r²SCAN's_distance": 1.7, "against_ZBL": "all stop the atoms closer together"}}, {"energy_eV": 100, "distance_Å": {"r²SCAN": 1.141, "LDA": 1.135, "PBE0": 1.142, "ωB97M-V": 1.144, "Hartree–Fock": 1.151, "MP2": 1.143, "CCSD(T)": 1.146, "ZBL": 1.237, "Kr–C": 1.163, "Molière": 1.222}, "formulas'_errors_in_%_of_r²SCAN's_distance": {"ZBL": 8.4, "Kr–C": 1.9, "Molière": 7.1}, "of_the_methods_but_Hartree–Fock": {"spread_in_%_of_r²SCAN's_distance": 0.9, "against_ZBL": "all stop the atoms closer together"}}, {"energy_eV": 300, "distance_Å": {"r²SCAN": 0.901, "LDA": 0.898, "PBE0": 0.901, "ωB97M-V": 0.902, "Hartree–Fock": 0.903, "MP2": 0.902, "CCSD(T)": 0.903, "ZBL": 0.968, "Kr–C": 0.922, "Molière": 0.987}, "formulas'_errors_in_%_of_r²SCAN's_distance": {"ZBL": 7.5, "Kr–C": 2.4, "Molière": 9.6}, "of_the_methods_but_Hartree–Fock": {"spread_in_%_of_r²SCAN's_distance": 0.5, "against_ZBL": "all stop the atoms closer together"}}, {"energy_eV": 1000, "distance_Å": {"r²SCAN": 0.669, "LDA": 0.668, "PBE0": 0.669, "ωB97M-V": 0.669, "Hartree–Fock": 0.669, "MP2": 0.669, "CCSD(T)": 0.669, "ZBL": 0.712, "Kr–C": 0.683, "Molière": 0.743}, "formulas'_errors_in_%_of_r²SCAN's_distance": {"ZBL": 6.5, "Kr–C": 2.1, "Molière": 11.1}, "of_the_methods_but_Hartree–Fock": {"spread_in_%_of_r²SCAN's_distance": 0.2, "against_ZBL": "all stop the atoms closer together"}}, {"energy_eV": 3000, "distance_Å": {"r²SCAN": 0.4923, "LDA": 0.4918, "PBE0": 0.4922, "ωB97M-V": 0.4924, "Hartree–Fock": 0.4924, "ZBL": 0.515, "Kr–C": 0.4961, "Molière": 0.538}, "formulas'_errors_in_%_of_r²SCAN's_distance": {"ZBL": 4.6, "Kr–C": 0.8, "Molière": 9.2}, "of_the_methods_but_Hartree–Fock": {"spread_in_%_of_r²SCAN's_distance": 0.1, "against_ZBL": "all stop the atoms closer together"}}]}, "momentum_transfer_cross_section": {"about": "The classical scattering integral of 1 − cos θ over the impact area, at that energy in the centre-of-mass frame, by our own quadrature. A calculated curve counts only where it's positive, so the pair's attraction is left out. The nuclear stopping is the energy that the moving atom loses to one at rest, integrated over the impact area, and so is that area times half its loss in a head-on collision. It's for the elements' mean masses, and leaves out electronic stopping.", "values": [{"energy_eV": 100, "area_Å²": {"r²SCAN": 4.74, "LDA": 4.69, "PBE0": 4.76, "ωB97M-V": 4.77, "Hartree–Fock": 4.86, "MP2": 4.76, "CCSD(T)": 4.79, "ZBL": 5.55, "Kr–C": 4.84, "Molière": 5.28}, "formulas'_errors_in_%_of_r²SCAN's_area": {"ZBL": 17.0, "Kr–C": 2.1, "Molière": 11.2}, "nuclear_stopping": {"Se on Lu": {"energy_in_the_laboratory_eV": 145, "eV_Å²": {"r²SCAN": 295.0, "ZBL": 345.0}}, "Lu on Se": {"energy_in_the_laboratory_eV": 322, "eV_Å²": {"r²SCAN": 654.0, "ZBL": 765.0}}}}, {"energy_eV": 300, "area_Å²": {"r²SCAN": 3.02, "LDA": 3.0, "PBE0": 3.02, "ωB97M-V": 3.03, "Hartree–Fock": 3.04, "MP2": 3.03, "CCSD(T)": 3.03, "ZBL": 3.47, "Kr–C": 3.13, "Molière": 3.53}, "formulas'_errors_in_%_of_r²SCAN's_area": {"ZBL": 14.9, "Kr–C": 3.7, "Molière": 17.1}, "nuclear_stopping": {"Se on Lu": {"energy_in_the_laboratory_eV": 435, "eV_Å²": {"r²SCAN": 563.0, "ZBL": 647.0}}, "Lu on Se": {"energy_in_the_laboratory_eV": 965, "eV_Å²": {"r²SCAN": 1250.0, "ZBL": 1430.0}}}}, {"energy_eV": 1000, "area_Å²": {"r²SCAN": 1.7, "LDA": 1.69, "PBE0": 1.7, "ωB97M-V": 1.7, "Hartree–Fock": 1.7, "MP2": 1.7, "CCSD(T)": 1.7, "ZBL": 1.94, "Kr–C": 1.78, "Molière": 2.09}, "formulas'_errors_in_%_of_r²SCAN's_area": {"ZBL": 14.3, "Kr–C": 4.9, "Molière": 23.0}, "nuclear_stopping": {"Se on Lu": {"energy_in_the_laboratory_eV": 1451, "eV_Å²": {"r²SCAN": 1050.0, "ZBL": 1210.0}}, "Lu on Se": {"energy_in_the_laboratory_eV": 3216, "eV_Å²": {"r²SCAN": 2340.0, "ZBL": 2670.0}}}}, {"energy_eV": 3000, "area_Å²": {"r²SCAN": 0.95, "LDA": 0.949, "PBE0": 0.95, "ωB97M-V": 0.951, "Hartree–Fock": 0.95, "ZBL": 1.05, "Kr–C": 0.974, "Molière": 1.16}, "formulas'_errors_in_%_of_r²SCAN's_area": {"ZBL": 10.7, "Kr–C": 2.5, "Molière": 21.6}, "nuclear_stopping": {"Se on Lu": {"energy_in_the_laboratory_eV": 4354, "eV_Å²": {"r²SCAN": 1770.0, "ZBL": 1960.0}}, "Lu on Se": {"energy_in_the_laboratory_eV": 9647, "eV_Å²": {"r²SCAN": 3930.0, "ZBL": 4350.0}}}}]}, "electronic_states": {"about": "In r²SCAN. The screening is the energy as a share of the bare nuclei's repulsion. The spin is the excess of electrons with one spin over those with the other, or 2S. Where S² is well over S(S + 1), the determinant mixes several spin states, and its spin needn't be the true ground state's. Other methods' spins are given where their lowest configuration's differs. A dipole is positive if the second atom's end is. The next configuration's energy is over the lowest's, and is given only where one that was run lies within 1 eV. It has to differ in its numbers of σ, π, δ or φ electrons, or of doubly filled orbitals.", "values": [{"distance_Å": 0.35, "screening": 0.084, "electrons": "37 σ, 44 π, 20 δ, 4 φ", "spin": 1, "S²": 0.76, "highest_filled_level_eV": -5.69, "dipole_D": -1.28, "starts_tried": 5}, {"distance_Å": 0.4, "screening": 0.065, "electrons": "37 σ, 44 π, 20 δ, 4 φ", "spin": 1, "S²": 0.76, "highest_filled_level_eV": -4.6, "dipole_D": -0.62, "starts_tried": 5}, {"distance_Å": 0.45, "screening": 0.0513, "electrons": "37 σ, 44 π, 20 δ, 4 φ", "spin": 1, "S²": 0.75, "highest_filled_level_eV": -4.18, "dipole_D": -0.1, "starts_tried": 6}, {"distance_Å": 0.5, "screening": 0.041, "electrons": "37 σ, 44 π, 20 δ, 4 φ", "spin": 1, "S²": 0.75, "highest_filled_level_eV": -4.2, "dipole_D": 0.61, "starts_tried": 7}, {"distance_Å": 0.6, "screening": 0.0262, "electrons": "37 σ, 44 π, 20 δ, 4 φ", "spin": 1, "S²": 0.75, "highest_filled_level_eV": -5.32, "dipole_D": 3.18, "next_configuration_eV": 0.09, "starts_tried": 10}, {"distance_Å": 0.7, "screening": 0.0168, "electrons": "38 σ, 44 π, 19 δ, 4 φ", "spin": 1, "S²": 0.75, "highest_filled_level_eV": -4.37, "dipole_D": 3.11, "starts_tried": 13}, {"distance_Å": 0.8, "screening": 0.0113, "electrons": "38 σ, 44 π, 19 δ, 4 φ", "spin": 1, "S²": 0.75, "highest_filled_level_eV": -3.14, "dipole_D": 2.44, "next_configuration_eV": 0.66, "starts_tried": 15}, {"distance_Å": 0.9, "screening": 0.00779, "electrons": "39 σ, 44 π, 18 δ, 4 φ", "spin": 3, "S²": 3.76, "highest_filled_level_eV": -3.87, "dipole_D": -0.32, "next_configuration_eV": 0.6, "starts_tried": 17}, {"distance_Å": 1.0, "screening": 0.00543, "electrons": "39 σ, 44 π, 18 δ, 4 φ", "spin": 3, "S²": 3.76, "highest_filled_level_eV": -3.97, "dipole_D": 0.26, "starts_tried": 17}, {"distance_Å": 1.1, "screening": 0.00379, "electrons": "39 σ, 44 π, 18 δ, 4 φ", "spin": 3, "S²": 3.76, "highest_filled_level_eV": -3.34, "dipole_D": 0.59, "next_configuration_eV": 0.52, "starts_tried": 17}, {"distance_Å": 1.2, "screening": 0.00266, "electrons": "40 σ, 44 π, 17 δ, 4 φ", "spin": 1, "S²": 0.89, "highest_filled_level_eV": -3.8, "dipole_D": -1.4, "spin_in_other_methods": {"Hartree–Fock": 3}, "next_configuration_eV": 0.12, "starts_tried": 18}, {"distance_Å": 1.3, "screening": 0.00187, "electrons": "40 σ, 44 π, 17 δ, 4 φ", "spin": 1, "S²": 1.18, "highest_filled_level_eV": -3.75, "dipole_D": -1.5, "next_configuration_eV": 0.39, "starts_tried": 18}, {"distance_Å": 1.4, "screening": 0.0013, "electrons": "41 σ, 44 π, 16 δ, 4 φ", "spin": 1, "S²": 0.75, "highest_filled_level_eV": -4.01, "dipole_D": -0.48, "next_configuration_eV": 0.35, "starts_tried": 18}, {"distance_Å": 1.5, "screening": 0.000866, "electrons": "41 σ, 44 π, 16 δ, 4 φ", "spin": 1, "S²": 0.76, "highest_filled_level_eV": -4.19, "dipole_D": 0.51, "next_configuration_eV": 0.92, "starts_tried": 14}, {"distance_Å": 1.6, "screening": 0.000536, "electrons": "41 σ, 44 π, 16 δ, 4 φ", "spin": 1, "S²": 0.76, "highest_filled_level_eV": -4.08, "dipole_D": 1.88, "starts_tried": 14}, {"distance_Å": 1.8, "screening": 8.97e-05, "electrons": "41 σ, 44 π, 16 δ, 4 φ", "spin": 1, "S²": 0.75, "highest_filled_level_eV": -4.09, "dipole_D": 3.66, "starts_tried": 11}, {"distance_Å": 2.0, "screening": -0.000162, "electrons": "41 σ, 44 π, 16 δ, 4 φ", "spin": 1, "S²": 0.75, "highest_filled_level_eV": -4.27, "dipole_D": 4.77, "starts_tried": 11}, {"distance_Å": 2.2, "screening": -0.000291, "electrons": "41 σ, 44 π, 16 δ, 4 φ", "spin": 1, "S²": 0.75, "highest_filled_level_eV": -4.5, "dipole_D": 5.69, "starts_tried": 13}]}, "convergence_with_the_basis": [{"distance_Å": 0.5, "r²SCAN_eV": {"double_zeta": 2884.4, "triple_zeta": 2852.9, "quadruple_zeta": 2848.6}, "triple_over_quadruple_in_%": 0.2}, {"distance_Å": 0.9, "r²SCAN_eV": {"double_zeta": 303.9, "triple_zeta": 300.8, "quadruple_zeta": 299.5}, "triple_over_quadruple_in_%": 0.4}, {"distance_Å": 1.4, "r²SCAN_eV": {"double_zeta": 32.18, "triple_zeta": 32.21, "quadruple_zeta": 32.06}, "triple_over_quadruple_in_%": 0.5}, {"distance_Å": 1.8, "r²SCAN_eV": {"double_zeta": 1.696, "triple_zeta": 1.733, "quadruple_zeta": 1.724}, "triple_over_quadruple_in_%": 0.5}], "against_VASP": {"about": "How close VASP's PAW files can come. These are other runs than those above: r²SCAN without spin and with Fermi smearing of 0.3 eV, for the pair and its atoms, so that both codes treat spin and occupations alike. The values are free energies. VASP had its PBE-made files, a cubic box of 11 Å and the stated cutoff. Its error is against PySCF with all electrons, and includes those of its frozen cores, its overlapping spheres, its cutoff and its box, and that of PySCF's basis. The box's reached 3.5% in tests with Cs, at 3 eV. VASP's error is given as a percentage only where the all-electron repulsion is over 3 eV. A null is a run that didn't converge or finish, as VASP's may not where its spheres overlap far.", "values": [{"distance_Å": 1.1, "all_electrons_eV": 120.3, "VASP_eV": {"Se and Lu_3 at 400 eV": 62.78, "Se and Lu at 400 eV": 80.81, "Se_sv_GW and Lu at 900 eV": 242.5}, "error_in_%": {"Se and Lu_3 at 400 eV": -47.8, "Se and Lu at 400 eV": -32.8, "Se_sv_GW and Lu at 900 eV": 101.6}}, {"distance_Å": 1.2, "all_electrons_eV": 77.11, "VASP_eV": {"Se and Lu_3 at 400 eV": 44.89, "Se and Lu at 400 eV": 52.45, "Se_sv_GW and Lu at 900 eV": 137.4}, "error_in_%": {"Se and Lu_3 at 400 eV": -41.8, "Se and Lu at 400 eV": -32.0, "Se_sv_GW and Lu at 900 eV": 78.2}}, {"distance_Å": 1.3, "all_electrons_eV": 50.02, "VASP_eV": {"Se and Lu_3 at 400 eV": 32.63, "Se and Lu at 400 eV": 35.79, "Se_sv_GW and Lu at 900 eV": 77.54}, "error_in_%": {"Se and Lu_3 at 400 eV": -34.8, "Se and Lu at 400 eV": -28.4, "Se_sv_GW and Lu at 900 eV": 55.0}}, {"distance_Å": 1.4, "all_electrons_eV": 32.23, "VASP_eV": {"Se and Lu_3 at 400 eV": 23.51, "Se and Lu at 400 eV": 24.99, "Se_sv_GW and Lu at 900 eV": 43.81}, "error_in_%": {"Se and Lu_3 at 400 eV": -27.0, "Se and Lu at 400 eV": -22.5, "Se_sv_GW and Lu at 900 eV": 35.9}}, {"distance_Å": 1.5, "all_electrons_eV": 20.07, "VASP_eV": {"Se and Lu_3 at 400 eV": 16.24, "Se and Lu at 400 eV": 17.07, "Se_sv_GW and Lu at 900 eV": 24.64}, "error_in_%": {"Se and Lu_3 at 400 eV": -19.1, "Se and Lu at 400 eV": -15.0, "Se_sv_GW and Lu at 900 eV": 22.7}}, {"distance_Å": 1.6, "all_electrons_eV": 11.65, "VASP_eV": {"Se and Lu_3 at 400 eV": 10.15, "Se and Lu at 400 eV": 10.78, "Se_sv_GW and Lu at 900 eV": 13.42}, "error_in_%": {"Se and Lu_3 at 400 eV": -12.8, "Se and Lu at 400 eV": -7.4, "Se_sv_GW and Lu at 900 eV": 15.2}}, {"distance_Å": 1.8, "all_electrons_eV": 1.75, "VASP_eV": {"Se and Lu_3 at 400 eV": 1.576, "Se and Lu at 400 eV": 1.906, "Se_sv_GW and Lu at 900 eV": 2.104}}, {"distance_Å": 2.0, "all_electrons_eV": -2.805, "VASP_eV": {"Se and Lu_3 at 400 eV": -2.892, "Se and Lu at 400 eV": -2.707, "Se_sv_GW and Lu at 900 eV": -2.695}}, {"distance_Å": 2.2, "all_electrons_eV": -4.592, "VASP_eV": {"Se and Lu_3 at 400 eV": -4.667, "Se and Lu at 400 eV": -4.539, "Se_sv_GW and Lu at 900 eV": -4.54}}, {"distance_Å": 2.4, "all_electrons_eV": -4.972, "VASP_eV": {"Se and Lu_3 at 400 eV": -5.008, "Se and Lu at 400 eV": -4.936, "Se_sv_GW and Lu at 900 eV": -4.939}}]}, "notes_on_the_results": {"doubts": ["At 1.3 Å a coupled-cluster amplitude is over 0.25, so one determinant describes the pair poorly, and MP2 and CCSD(T) are less sure there."]}, "run_times": ["a free atom's levels in PySCF, in r²SCAN and then Hartree–Fock, to choose its frozen core, 2 runs (1 atoms): 7 to 18 s each on 16 vCPUs (AMD EPYC).", "all-electron runs of a free atom in PySCF: a search of its configurations in r²SCAN, and then LDA, PBE0, ωB97M-V, Hartree–Fock, MP2 and CCSD(T), 2 runs (1 atoms): 16 to 147 s each on 16 vCPUs (AMD EPYC).", "all-electron runs of the pair at each distance in PySCF: a search of its configurations in r²SCAN, and then LDA, PBE0, ωB97M-V, Hartree–Fock, MP2 and CCSD(T) (2 atoms): 8,002 s on 32 vCPUs (AMD EPYC).", "a search of the pair's configurations, in all-electron Hartree–Fock in PySCF (2 atoms): 2,438 s on 32 vCPUs (AMD EPYC).", "all-electron runs of a free atom in PySCF, from each high-spin filling of its s and d orbitals: r²SCAN, LDA, PBE0, ωB97M-V, Hartree–Fock, MP2 and CCSD(T) (1 atoms): 289 s on 16 vCPUs (Intel Xeon).", "all-electron r²SCAN single points without spin in PySCF, of the pair and its atoms (2 atoms): 309 s on 16 vCPUs (AMD EPYC)."]}